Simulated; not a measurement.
{"formula": "Cu2TaF8", "space_group": "P-3m1", "property": "magnetic ground state among collinear orders", "method": {"name": "r²SCAN+U (U = 3 eV on Cu)", "program": "dft", "known_error": "It can choose the wrong order, or give one to a crystal that really has none, and on three antiferromagnets of divalent Cu in our tests, r²SCAN with a U made the strongest coupling 1.3 to 1.9 times the measured one. Its competing phases and elements may have used any of our builds. Put on one zero, their energies agreed within 0.13 meV per atom in nine of ten, but about one magnetic run in fifty ended in another state."}, "notes": ["The moments are spins alone, and a site's is that within a sphere whose radius is about 0.4 of its atom's shortest bond.", "A label such as F1 counts that element's sites, in the structure's order.", "The values with spin–orbit coupling rest on a further run, with no atom moved and the spins started along c. All the others leave it out."], "caution": "Some of these results are doubtful; see the notes after them.", "values": {"magnetic_order": "ferromagnetic", "kind_of_order_is_decided_in_this_method": false, "net_moment_μB_per_formula_unit": 1.0, "magnetisation_T": 0.08, "site_moments_μB": {"Cu": 0.41, "F1": 0.05}, "spin_polarisation_at_fermi_level_percent": -100, "whole_band_gap_of_the_insulating_spin_eV": 3.0, "with_spin_orbit": {"sizes_of_spin_moments_μB": {"Cu": 0.41}, "net_spin_moment_μB_per_formula_unit": 0.99}, "without_it_on_the_same_k_points": {"sizes_of_spin_moments_μB": {"Cu": 0.41}, "net_spin_moment_μB_per_formula_unit": 1.0}, "list_of_orders": [{"order": "spins opposed in none of the Cu–Cu pairs at 3.99 Å and 2/3 at 4.18 Å", "energy_meV_per_magnetic_atom": 0.0}, {"order": "parallel spins", "energy_meV_per_magnetic_atom": 0}, {"order": "spins opposed in none of the Cu–Cu pairs at 3.99 Å and 1/3 at 4.18 Å", "energy_meV_per_magnetic_atom": 0.5}, {"order": "spins opposed in none of the Cu–Cu pairs at 3.99 Å and all at 4.18 Å", "energy_meV_per_magnetic_atom": 1.1}, {"order": "spins opposed in all of the Cu–Cu pairs at 3.99 Å and 1/3 at 4.18 Å", "energy_meV_per_magnetic_atom": 90}]}, "structure": {"cell": {"a": 6.486, "c": 3.989}, "sites": [["Cu", "2d", "1/3", "2/3", 0.2682], ["Ta", "1a", 0, 0, 0], ["F", "2d", "1/3", "2/3", 0.7669], ["F", "6i", 0.1431, 0.8569, 0.2557]], "relaxed_in": "r²SCAN+U (U = 3 eV on Cu)", "starting_structure": "a calculated one from the Alexandria database"}, "ground_state": {"method": "r²SCAN+U", "program": "dft", "energy_above_hull_meV_per_atom": 141}, "notes_on_the_results": {"notes": ["By their coarse meshes of k-points, the list's energies can be several meV off.", "The polarisation is averaged over about 0.1 eV, and is negative since it favours the minority spin.", "The lowest calculated mixture of competing phases rests on the fitted energy of Cu, with which that metal's compounds are usually off by 0.1 eV for each of its atoms, and seldom by over 0.3. Alloys and other metal-rich compounds of Cu are left out in r²SCAN+U, and one of them might lower the mixture.", "The magnetic order is undecided, since the lowest states are too close to rank with confidence. One of them has opposed spins and no net moment, and the values are for another. The pairs that F bridges at over 140° are Cu–F–Cu at 3.99 Å (180°).", "This is the lowest state found from 13 collinear starts. The list's distances and energies, per Cu, are from rougher runs with fewer k-points, on the structure relaxed from parallel spins. With the full k-points, and relaxed only where that promised a gain, the best other state lies within 0.1 meV per Cu of it. The list leaves out further states, from +17.7 up.", "The Cu ions lie on a symmetry axis and, by a rough count from the net moment, may have their d level partly filled, and no run started from a Jahn–Teller distortion that alternates from ion to ion. So r²SCAN+U could have missed a gap that needs such a distortion, or an order of the orbitals or charges.", "The electrons with a U may settle in several states, and this is the lowest that a search found in this cell.", "The ground state's Fermi level lies about 0.6 eV above a gap of about 1.2 eV, with 1 electron between them for every 11 atoms, and about 0.5 eV below a gap of about 0.7 eV, with 1 hole between them for every 11 atoms. It is a half-metal, with its gap in the majority spin.", "The crystal comes out as a metal with its U, which suits insulators: a U favours moments, and an order of charges or orbitals that would open a gap can be missed."]}}